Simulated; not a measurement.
{"formula": "C17H14O8", "space_group": "P-1", "property": "Bader charges", "method": {"name": "r²SCAN+rVV10, with Bader's analysis of the density", "program": "our DFT code", "known_error": "In our tests on over 100 crystals, our DFT code's and VASP's mean charges of an element differed by 0.01 e in the median, and by about 0.3 e at most, in perchlorates, where our DFT code's match a calculation with all the electrons."}, "notes": ["Sites are numbered by element in the order of the structure's list, and are given only where an element's atoms differ by 0.05 e or more.", "A Bader charge is not an oxidation state: in a salt it's usually smaller, and in an alloy it also counts how the atoms share the space.", "Our own script averages the atoms' charges, and gives any maximum of the density on a bond between two like atoms of a non-metal or metalloid to those atoms."], "caution": "The crystal's structure or ground state is in some doubt; see the notes after the results.", "structure": {"cell": {"a": 7.95, "b": 8.02, "c": 12.732, "alpha": 79.98, "beta": 85.37, "gamma": 61.85}, "sites": [["C", "2i", 0.0161, 0.2573, 0.4972], ["C", "2i", 0.0404, 0.6561, 0.6087], ["C", "2i", 0.0543, 0.719, 0.8627], ["C", "2i", 0.0755, 0.4079, 0.3214], ["C", "2i", 0.0976, 0.8056, 0.4368], ["C", "2i", 0.1329, 0.7248, 0.9583], ["C", "2i", 0.1408, 0.524, 0.8204], ["C", "2i", 0.2157, 0.6272, 0.644], ["C", "2i", 0.2438, 0.3517, 0.9029], ["C", "2i", 0.2527, 0.5583, 0.0204], ["C", "2i", 0.2725, 0.7168, 0.1555], ["C", "2i", 0.2693, 0.7785, 0.4746], ["C", "2i", 0.2985, 0.372, 0.9944], ["C", "2i", 0.2942, 0.1565, 0.8831], ["C", "2i", 0.3313, 0.6851, 0.5788], ["C", "2i", 0.3648, 0.956, 0.7542], ["C", "2i", 0.3893, 0.8502, 0.4047], ["H", "2i", 0.0493, 0.8784, 0.3567], ["H", "2i", 0.0909, 0.8633, 0.9801], ["H", "2i", 0.1192, 0.78, 0.1703], ["H", "2i", 0.2346, 0.292, 0.4773], ["H", "2i", 0.278, 0.8954, 0.7981], ["H", "2i", 0.3059, 0.8185, 0.1016], ["H", "2i", 0.3136, 0.9408, 0.3321], ["H", "2i", 0.3497, 0.6716, 0.2301], ["H", "2i", 0.3423, 0.9785, 0.669], ["H", "2i", 0.3805, 0.2469, 0.052], ["H", "2i", 0.4303, 0.9329, 0.4471], ["H", "2i", 0.4672, 0.6584, 0.6084], ["H", "2i", 0.4785, 0.2684, 0.6178], ["H", "2i", 0.5148, 0.8623, 0.7742], ["O", "2i", 0.009, 0.4945, 0.2213], ["O", "2i", 0.0676, 0.1411, 0.1927], ["O", "2i", 0.1787, 0.2351, 0.5356], ["O", "2i", 0.2261, 0.3974, 0.3467], ["O", "2i", 0.2805, 0.5274, 0.7434], ["O", "2i", 0.3074, 0.1441, 0.7797], ["O", "2i", 0.3215, 0.024, 0.9541], ["O", "2i", 0.3325, 0.5441, 0.1109]], "relaxed_in": "r²SCAN+rVV10", "starting_structure": "a measured one from the Crystallography Open Database"}, "values": {"mean_charges_e": {"C": 0.46, "H": 0.12, "O": -1.17}, "charges_of_unlike_sites_e": {"C1": 0.59, "C2": 0.04, "C3": 1.0, "C4": 1.55, "C5": 0.02, "C6": 0.0, "C7": 0.99, "C8": 0.46, "C9": 0.0, "C10": 0.6, "C11": 0.4, "C12": 0.01, "C13": 0.0, "C14": 1.68, "C15": 0.01, "C16": 0.4, "C17": -0.03, "H1": 0.07, "H2": 0.09, "H3": 0.05, "H4": 0.63, "H5": 0.06, "H6": 0.1, "H7": 0.05, "H8": 0.08, "H9": 0.09, "H10": 0.15, "H11": 0.02, "H12": 0.1, "H13": 0.05, "H14": 0.06, "O1": -1.14, "O2": -1.18, "O3": -1.2, "O4": -1.22, "O5": -1.12, "O6": -1.14, "O7": -1.22, "O8": -1.14}, "mean_basin_volumes_Å3": {"C": 8.6, "H": 5.9, "O": 15.3}}, "ground_state": {"method": "r²SCAN+rVV10", "program": "our DFT code", "energy_above_hull_meV_per_atom": 265, "magnetic_order": "none"}, "notes_on_the_results": {"notes": ["The remaining notes are on the crystal's structure and ground state.", "In our tests on crystals of molecules, so narrow a gap in r²SCAN+rVV10 was typically 25 to 40% narrower than HSE06's, which may itself be too narrow."]}, "run_times": {"this_property": ["Our DFT code, r²SCAN+rVV10 single point with Bader charges (78 atoms, 75 k-points): 1.8 min on 16 vCPUs (Intel Xeon)."]}}